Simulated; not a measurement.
{"formula": "Ba4CrTa3O12", "space_group": "Im-3m", "property": "plasma frequency and Fermi velocity", "method": {"name": "r²SCAN+U (U = 1 eV on Cr)", "program": "The DFT code and BoltzTraP2 26.3.1", "known_error": "In our tests on 28 metals, its plasma frequencies missed the measured ones by 13% in the median and were mostly too high, most of all in the magnets Fe and FeSn, at 1.7 and 2.6 times the measured."}, "notes": ["BoltzTraP2 interpolated the bands from 84 irreducible k-points. The sums over the Fermi surface are at 300 K, without spin–orbit coupling. The plasma frequency is Drude's, unscreened. All electrons are taken to have one mean free path λ, which isn't calculated. Correlations that make electrons heavier are left out.", "These figures depend on the U, and this method can leave a real Mott insulator metallic.", "These are the figures of the magnetic order that is given, and can change much with that order.", "The remaining notes are on the crystal's structure and ground state.", "r²SCAN+U can choose the wrong magnetic order, or give one to a crystal that really has none."], "caution": "The crystal's structure or ground state is in some doubt; see the notes after the results.", "structure": {"cell": {"a": 8.132}, "sites": [["Ba", "8c", 0.25, 0.25, 0.25], ["Cr", "2a", 0, 0, 0], ["Ta", "6b", 0, 0.5, 0.5], ["O", "12d", 0.25, 0, 0.5], ["O", "12e", 0.2524, 0, 0]], "relaxed_in": "r²SCAN+U (U = 1 eV on Cr)", "starting_structure": "a calculated one from the Alexandria database"}, "values": {"plasma_frequency_eV": 2.56, "rms_fermi_velocity_1e5_m_per_s": 4.28, "resistivity_times_mean_free_path_1e-16_ohm_m2": 34.0, "spin_polarisation_of_current_percent": -100}, "ground_state": {"method": "r²SCAN+U", "program": "dft", "energy_above_hull_meV_per_atom": 65, "magnetic_order": "ferromagnetic"}, "notes_on_the_results": {"notes": ["The mean plasma frequency is 0.07 eV for the majority spin and 2.56 eV for the minority spin, which add in squares. In these sums the two spins have 0.00 and 0.18 states per eV and atom. With one relaxation time, the current's spin polarisation is 100%, in favour of the minority spin.", "The remaining notes are on the crystal's structure and ground state.", "The lowest calculated mixture of competing phases rests on the fitted energy of Cr, with which that metal's compounds are usually off by 0.1 eV for each of its atoms, and seldom by over 0.3. Alloys and other metal-rich compounds of Cr are left out in r²SCAN+U, and one of them might lower the mixture.", "The ground state's Fermi level lies about 1.0 eV above a gap of about 2.1 eV, with 2 electrons between them for every 20 atoms.", "The crystal comes out as a metal with its U, which suits insulators: a U favours moments, and an order of charges or orbitals that would open a gap can be missed."]}, "run_times": {"this_property": ["r²SCAN+U single point with band energies, 5 runs (20 atoms, 7×7×7 k-mesh, spin-polarised): from 13 s (bands at 20 k-points) to 2.3 min (bands at 320 k-points) on 16 vCPUs (Intel Xeon), summing to 4.9 min.", "BoltzTraP2, band interpolation and Boltzmann transport, 3 runs (20 atoms, 8 bands): from 4 s (20 irreducible k-points) to 4 s (84 irreducible k-points) on 4 vCPUs (AMD EPYC), summing to 12 s.", "Together these used 79 vCPU-minutes."]}}